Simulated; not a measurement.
{"series": "CH3C(N)NC* → CH3CN* + CN*, on the clean faces of conductors", "what_changes": "the face", "about": "These values are gathered from the members' own records, and the series may have further members that aren't given here. A pair of members is compared in the methods that have both. The methods disagree on it if two put it in opposite orders, each by more than any stated margin, and it's otherwise too close to tell if one is within that margin. Signs are counted likewise. A percentage is null where the mean size is within the margin. Agreement between methods doesn't show that they're right.", "quantities": [{"quantity": "the reaction's energy, in eV", "methods_and_checks": ["Plane-wave PAW DFT. rev-vdW-DF2 made the structures and vibrations, from starts that learned potentials proposed, and r²SCAN+rVV10, optB88-vdW and RPBE are single points on those structures. optB88-vdW is close kin to rev-vdW-DF2, so their agreement shows little, and RPBE has no dispersion, so it binds large fragments too weakly. A star marks what is adsorbed. Each fragment is alone in its cell on a clean face, where a film that grows is crowded and rough. Energies are electronic, with no zero-point energy unless they say so. Against 9 binding energies of H, O and small molecules on Ru, Rh and Ir, derived from measurements, the mean absolute error was 0.33 eV (29% of the mean size) in rev-vdW-DF2, 0.49 (43%) in r²SCAN+rVV10, 0.33 (29%) in optB88-vdW and 0.29 (25%) in RPBE. In rev-vdW-DF2, all of them were too strong. RPBE's error is mostly that of NH₃ and two alkanes, which it binds too weakly or not at all. In rev-vdW-DF2, 7 differences between them of over 0.2 eV (0.61 on average) were 25% off, and 100% had the right sign. So rev-vdW-DF2 missed our pass mark (0.2 eV and 25%, with differences under 50% off and 85% right in sign). Trends between faces are barely tested. No measured case had a halogen, a precursor or a large ligand, or was on Mo or a compound."], "members": [{"member": "CoAl(110)", "note": "CH3C(N)NC* has a moment, but r²SCAN+rVV10 would make the whole slab a magnet. So that method ran without spin, and its energy includes rev-vdW-DF2's change with spin, of -0.01 eV. CH3C(N)NC* had the program's warning on its electronic state: unconfirmed state.", "rev-vdW-DF2": -0.36, "r²SCAN+rVV10": -0.66, "optB88-vdW": -0.38, "RPBE": -0.17}, {"member": "Ir(111)", "rev-vdW-DF2": 0.51, "r²SCAN+rVV10": 0.34, "optB88-vdW": 0.46, "RPBE": 0.48}], "agreement": {"margin": 0.05, "all methods but RPBE": {"on_each_member's_sign": {"agree": 2, "disagree": 0}, "on_each_pair's_order": {"agree": 1, "disagree": 0}}, "all methods": {"on_each_member's_sign": {"agree": 2, "disagree": 0}, "on_each_pair's_order": {"agree": 1, "disagree": 0}}, "r²SCAN+rVV10 against rev-vdW-DF2": {"on_each_member's_sign": {"agree": 2, "disagree": 0}, "on_each_pair's_order": {"agree": 1, "disagree": 0}, "mean_difference": -0.235, "mean_absolute_difference_as_percent_of_the_mean_size": 54.0, "mean_absolute_difference_in_changes_between_members_as_percent_of_their_mean_size": 14.9}, "optB88-vdW against rev-vdW-DF2": {"on_each_member's_sign": {"agree": 2, "disagree": 0}, "on_each_pair's_order": {"agree": 1, "disagree": 0}, "mean_difference": -0.035, "mean_absolute_difference_as_percent_of_the_mean_size": 8.0, "mean_absolute_difference_in_changes_between_members_as_percent_of_their_mean_size": 3.4}, "RPBE against rev-vdW-DF2": {"on_each_member's_sign": {"agree": 2, "disagree": 0}, "on_each_pair's_order": {"agree": 1, "disagree": 0}, "mean_difference": 0.08, "mean_absolute_difference_as_percent_of_the_mean_size": 25.3, "mean_absolute_difference_in_changes_between_members_as_percent_of_their_mean_size": 25.3}}}, {"quantity": "the barrier, as the rise from the reactants to the highest of them, the top and the products, in eV", "methods_and_checks": ["Plane-wave PAW DFT. rev-vdW-DF2 made the structures and vibrations, from starts that learned potentials proposed, and r²SCAN+rVV10, optB88-vdW and RPBE are single points on those structures. optB88-vdW is close kin to rev-vdW-DF2, so their agreement shows little, and RPBE has no dispersion, so it binds large fragments too weakly. A star marks what is adsorbed. Each fragment is alone in its cell on a clean face, where a film that grows is crowded and rough. Energies are electronic, with no zero-point energy unless they say so. Against 15 barriers of small molecules on Ru, Rh, Ir and NiAl, derived from measurements (three are those of functionals that match molecular beams, one of them RPBE), the mean absolute error was 0.41 eV (46% of the mean size) in rev-vdW-DF2, 0.50 (55%) in r²SCAN+rVV10, 0.35 (39%) in optB88-vdW and 0.16 (18%) in RPBE. On average rev-vdW-DF2 put the 7 from the gas 0.56 eV (77%) too low, the 5 splittings on the surface 0.29 eV (31%) too low and the 3 recombinations 0.28 eV (22%) too high. In rev-vdW-DF2, 29 differences between them of over 0.2 eV (0.87 on average) were 58% off, and 86% had the right sign. So rev-vdW-DF2 missed our pass mark (0.2 eV and 25%, with differences under 50% off and 85% right in sign). RPBE met it. Trends between faces are barely tested. No measured case had a halogen, a precursor or a large ligand, or was on Mo or a silicide."], "members": [{"member": "CoAl(110)", "note": "CH3C(N)NC* has a moment, but r²SCAN+rVV10 would make the whole slab a magnet. So that method ran without spin, and its energy includes rev-vdW-DF2's change with spin, of -0.01 eV. CH3C(N)NC* had the program's warning on its electronic state: unconfirmed state.", "rev-vdW-DF2": 0.85, "r²SCAN+rVV10": 0.77, "optB88-vdW": 0.78, "RPBE": 1.03}, {"member": "Ir(111)", "rev-vdW-DF2": 0.96, "r²SCAN+rVV10": 0.95, "optB88-vdW": 0.87, "RPBE": 0.82}], "agreement": {"margin": 0.05, "all methods but RPBE": {"on_each_member's_sign": {"agree": 2, "disagree": 0}, "on_each_pair's_order": {"agree": 1, "disagree": 0}}, "all methods": {"on_each_member's_sign": {"agree": 2, "disagree": 0}, "on_each_pair's_order": {"agree": 0, "disagree": 1}}, "r²SCAN+rVV10 against rev-vdW-DF2": {"on_each_member's_sign": {"agree": 2, "disagree": 0}, "on_each_pair's_order": {"agree": 1, "disagree": 0}, "mean_difference": -0.045, "mean_absolute_difference_as_percent_of_the_mean_size": 5.0, "mean_absolute_difference_in_changes_between_members_as_percent_of_their_mean_size": 63.6}, "optB88-vdW against rev-vdW-DF2": {"on_each_member's_sign": {"agree": 2, "disagree": 0}, "on_each_pair's_order": {"agree": 1, "disagree": 0}, "mean_difference": -0.08, "mean_absolute_difference_as_percent_of_the_mean_size": 8.8, "mean_absolute_difference_in_changes_between_members_as_percent_of_their_mean_size": 18.2}, "RPBE against rev-vdW-DF2": {"on_each_member's_sign": {"agree": 2, "disagree": 0}, "on_each_pair's_order": {"agree": 0, "disagree": 1}, "mean_difference": 0.02, "mean_absolute_difference_as_percent_of_the_mean_size": 17.7, "mean_absolute_difference_in_changes_between_members_as_percent_of_their_mean_size": 290.9}}}]}